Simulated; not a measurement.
{"formula": "BiMnS2Cl", "space_group": "Pnma", "property": "magnetocrystalline anisotropy and orbital moments", "method": {"name": "r²SCAN with spin–orbit coupling, in the projected form, by second variation, without the spins' canting", "program": "dft", "known_error": "On insulators with first-row d³ or high-spin d⁵ ions in our tests, it missed the measured anisotropy by up to 0.35 meV per magnetic atom. On eight of those in the DFT code, second variation missed by up to 0.13 meV, which was half of that crystal's measured value, and gave the wrong sign for one with a tiny anisotropy. r²SCAN has no unique form for spins that can tilt. On 60 random magnets with small cells, in the DFT code but with older PAW data and coarser k-meshes, the spin–orbit part in its multicollinear form, which we trust less, differed from the projected form's by a median of 21%, and had the other sign for 6."}, "notes": ["These values belong to the calculated collinear order, which may well not be the real one, and another order would have others.", "With so heavy an element, second variation can be a third off a self-consistent result.", "The anisotropy is for 0 K, and includes the dipolar energy. We haven't tested the orbital moments against measurements.", "The remaining notes are on the crystal's structure and ground state.", "Without spin–orbit coupling, the gap in r²SCAN of a compound of Pb, Bi or Po can be far wider than the real one, as it is in PbTe and Bi₂Te₃.", "With spin–orbit coupling a gap in r²SCAN is usually too narrow, so it needn't be nearer the real one than the gap without.", "r²SCAN can choose the wrong magnetic order, or give one to a crystal that really has none."], "caution": "The crystal's structure or ground state is in some doubt; see the notes after the results.", "structure": {"cell": {"a": 9.417, "b": 3.889, "c": 12.356}, "sites": [["Bi", "4c", 0.1997, 0.25, 0.0316], ["Mn", "4c", 0.4988, 0.25, 0.7589], ["S", "4c", 0.252, 0.25, 0.6782], ["S", "4c", 0.447, 0.25, 0.3835], ["Cl", "4c", 0.0612, 0.25, 0.3858]], "relaxed_in": "r²SCAN", "starting_structure": "a measured one from the Crystallography Open Database"}, "values": {"anisotropy_constant_MJ_per_m3": 0.26, "anisotropy_energy_meV_per_magnetic_atom": 0.18, "easy_axis": "[1 0.21 0]", "hard_axis": "c", "direction_is_clear_of_the_known_error": false, "orbital_moments_μB": {"spins along [1 0.21 0]": {"Mn": 0.006}, "spins along [−0.04 1 0]": {"Mn": 0.005}}}, "ground_state": {"method": "r²SCAN", "program": "dft", "energy_above_hull_meV_per_atom": 0, "magnetic_order": "antiferromagnetic"}, "notes_on_the_results": {"notes": ["In the calculated order, spins are opposed in all of the Mn–Mn pairs at 3.89 Å and in all at 4.71 Å. The real crystal's pattern can be another.", "Spin–orbit coupling is added to the collinear state by second variation. In r²SCAN the spin moments within atomic spheres are Mn ±4.35 μB. Without spin–orbit coupling, and on a rough k-mesh, the gap is about 2.1 eV.", "The easiest direction comes out as [1 0.21 0]. Spins along [−0.04 1 0] cost 0.183 meV per magnetic atom more, and along c, the hardest, 0.217. The barrier between the first two is K = 0.259 MJ/m³, to within about 0.001 from the k-points and their smearing. In our tests on insulators semilocal functionals have missed by as much as this K, so which direction is easiest is in some doubt. The order has less symmetry than the crystal, and these directions are for one of its domains.", "In meV per magnetic atom, the energy along [−0.04 1 0] less that along [1 0.21 0] is made of +0.156 from spin–orbit coupling in second variation and +0.027 from the dipolar fields between the atoms (without a sample's shape). Half the change in each element's spin–orbit energy is Bi +0.018, Mn +0.123, S +0.000, Cl +0.014. That splits what two elements cause together equally between them, and would add up to the first part if second order were exact.", "Orbital moments are means over a site's atoms, projected on orthogonalised (Löwdin) atomic orbitals, in second variation, and positive where parallel to the atom's spin.", "The dipolar part is summed over the spin density of the run without spin–orbit coupling. It leaves out each atom's field on itself, taking an atom to be all the points that lie nearest to it.", "In its projected form, r²SCAN sees the spin density only along the direction that is being tested, so a tilt of the spins away from that direction has no exchange field. Symmetry lets the spins cant when they lie along some of these directions. The projected form leaves out the energy of that canting, which can exceed the whole anisotropy, and reverse its sign. Second variation in the multicollinear form, which includes canting but can also give an ion a false anisotropy, above all one of spin ½, would make the whole energy along [−0.04 1 0] less that along [1 0.21 0] +0.228 meV per magnetic atom, in place of +0.183.", "The finest k-mesh has 96 points, with a smearing of 0.05 eV. The directions are compared by their free energies at that smearing. The PAW data and the cutoff, of 528 eV, are the defaults of the DFT code.", "The remaining notes are on the crystal's structure and ground state.", "The ground state's band edges weren't searched for again with spin–orbit coupling, so its gap with that may be too wide."]}, "run_times": {"this_property": ["r²SCAN single point (40 atoms, 12 k-points, spin-polarised): 33 s on 16 vCPUs (Intel Xeon).", "NumPy and SciPy, dipolar sum over the spin density: 17 s on 16 vCPUs (Intel Xeon).", "r²SCAN single point with force-theorem magnetic anisotropy, continued from the converged state, 3 runs (40 atoms, 12 k-points, spin-polarised): from 90 s to 6.0 min (96-point k-mesh for the non-self-consistent bands) on 16 vCPUs (Intel Xeon), summing to 12 min.", "Together these used 3.4 vCPU-hours."]}}